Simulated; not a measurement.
{"formula": "Y2Pd4AuGe3", "space_group": "P-4m2", "property": "optical response and colour of a metal", "method": {"name": "r²SCAN", "program": "dft", "known_error": "In our tests on 21 metals, its reflectance near 633 nm missed the measured one by 4 percentage points in the median, but by 19 to 28 in copper, TiN and AuAl₂, and in an earlier test by 38 in VN."}, "notes": ["The spectrum is that of independent particles, without local fields or spin–orbit coupling. The free electrons' damping isn't calculated, but taken as 0.1 eV. The transitions between bands are smeared by 0.1 eV, and their lifetimes, which would smooth peaks and dips, are left out.", "A reflectance is a flat surface's at normal incidence, and the colour is that of its mirror reflection in daylight. They and ε are means over polarisations. The film is free-standing and has that mean ε, and the sunlight is AM1.5G. The sphere is far smaller than the wavelength, and a value for a range is a mean over photon energy.", "The lowest plasmon is taken as the first energy at which ε₁ rises through zero with an ε₂ under 2, or under 5 if that zero is sharp. The strongest peak of energy loss can lie far higher. Over 8 eV ε₁ often grazes zero, so the plasmon can be many eV wide, and another zero could have counted. Its energy hasn't been tested against measurement."], "values": {"unscreened_plasma_energy_of_free_electrons_eV": 4.46, "least_unscreened_plasma_energy_over_polarisations_eV": 3.3, "polarisation_of_plasmon_and_onset": "across c", "lowest_plasmon_eV": 13.08, "interband_onset_eV": null, "reflectance_percent": {"450 nm": 44, "550 nm": 46, "633 nm": 55, "650 nm": 59}, "permittivity_at_633_nm": {"ε1": -4.8, "ε2": 8.7}, "interband_ε2": {"0.5 eV": 81, "0.75 eV": 45, "1 eV": 32, "1.25 eV": 25, "1.5 eV": 15, "2 eV": 8.7, "3 eV": 9.5, "5 eV": 6.9}, "plasmonic_quality_−ε1/ε2_at_633_nm": 0.55, "colour_CIELAB": {"L*": 74, "a*": 6, "b*": 4, "C*": 7}, "sunlight_absorbed_by_an_opaque_piece_percent": 36, "daylight_through_a_10_nm_film_percent": 42, "width_of_hyperbolic_range_eV": 0.0, "absorption_of_a_small_sphere_in_water_um2_per_um3": {"400 to 700 nm": 25, "700 to 1350 nm": 5.0}, "mean_interband_ε2_from_800_to_2500_nm": 36}, "structure": {"cell": {"a": 4.077, "c": 11.171}, "sites": [["Y", "2g", 0, 0.5, 0.2492], ["Pd", "1a", 0, 0, 0], ["Pd", "1b", 0.5, 0.5, 0], ["Pd", "2g", 0, 0.5, 0.6572], ["Au", "1c", 0.5, 0.5, 0.5], ["Ge", "1d", 0, 0, 0.5], ["Ge", "2g", 0, 0.5, 0.8705]], "relaxed_in": "r²SCAN", "starting_structure": "a calculated one from the Alexandria database"}, "ground_state": {"method": "r²SCAN", "program": "dft", "energy_above_hull_meV_per_atom": 92, "magnetic_order": "none"}, "notes_on_the_results": {"notes": ["The free electrons' plasma energy is 4.46 eV (4.9 across c and 3.3 along c). The plasmon is given for light polarised across c, where the crystal conducts best. That polarisation's ε₁ first rises through zero at 3.26 eV, but with an ε₂ of 7.9 that is too damped to count as a plasmon. The lowest zero that is sharp, or has little loss, is the plasmon at 13.08 eV.", "For light polarised across c, the ε₂ of the transitions between bands is already over 1 at 0.3 eV, the lowest energy that is looked at, so no onset is given. A clear window, in which it stays under 1 just above the plasmon, is looked for only where the plasmon lies under 5 eV.", "At 633 nm, depending on the polarisation, it reflects 54% across c and 57% along c, a contrast of 3 points.", "The absorption of a small sphere of it in water has no strong, clear peak between 0.5 and 5 eV, but rises to 64 μm² per μm³ by 5 eV. The sphere's plasmon needs ε₁ near −3.5 and a small ε₂.", "From 5.24 eV to 6.46 eV, ε₁ is negative for one polarisation and positive for another, and that is the widest of several such stretches. But to count as hyperbolic it has to be larger in size than ε₂ in both, and no such range is 0.05 eV wide. Within that stretch it comes nearest at 5.48 eV, where ε is 0.52 + 5.7i across c and −2.0 + 6.6i along c."]}, "run_times": {"this_property": ["r²SCAN single point with independent-particle optics (10 atoms, 324 k-points, 162-point k-mesh for the optics, 167 bands, k·p interpolation between the k-points): 3.0 min on 4 vCPUs (Intel Xeon)."]}}